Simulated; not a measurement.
{"guest": "Ti", "face": "Ir(111)", "about": "Ti in place of Ir, from the face inwards. That bears on whether it gathers at the face of a growing film of Ir, or is buried in it. The face was cut from the crystal with a = 3.86 Å.", "method": "Plane-wave PAW DFT in VASP 6.6.1, with its usual datasets at 450 eV. rev-vdW-DF2 made the structures, from the proposals of the learned potential PET-MAD. RPBE, BEEF-vdW and r²SCAN+rVV10 are single points on those, with all lengths scaled to each one's own lattice. The face is an ideal one, in a small cell with no other defect, and energies are electronic unless they say otherwise. The slab is Ir54, 11.1 Å thick with its lowest 18 atoms held, in a cell of 0.58 nm² by 24.6 Å. Its k-mesh is 3×3 for structures and 4×4 shifted for energies, which are extrapolated from a Gaussian smearing of 0.2 eV, and have a dipole correction. The slab's runs have no spin, and each state was tested for a magnet from one start in rev-vdW-DF2. Against rev-vdW-DF2's, lengths are +0.7% in RPBE, +0.6% in BEEF-vdW, -0.4% in r²SCAN+rVV10. The guest is counted from solid Ti, and the atom that it replaces from solid Ir.", "search": "One Ir atom was replaced in each of 3 of its planes. At each site, PET-MAD relaxed 32 starts up to 1.5 Å off the site, and DFT the lowest one or two that stayed within 2.4 Å of it and left the other atoms on theirs. Any structure in which whole planes of the film had slid was set aside, even if lower, since these values are for the unfaulted film. The guest may be lower between the atoms, on top of the face, or where a neighbour has filled the site, none of which is sought here, and nor is any barrier.", "known_errors": ["Our check against measurements, mostly quoted ones, had only lone atoms in pure metals, with no halogen and only two on a lattice site. It added the interstitials' zero-point energies. For the deepest H's energy against the enthalpy of solution in the bulk, in 14 cases (H), rev-vdW-DF2 was off by a mean 0.11 eV (24% of their mean size), and by 21% in the changes between them, which met our mark. The first figure is 42% in RPBE, 52% in BEEF-vdW and 23% in r²SCAN+rVV10. For the face's state against the deepest, beside the enthalpy of segregation, in 15 cases (C, S, Si and H), rev-vdW-DF2 was off by a mean 0.29 eV (23% of their mean size), and by 56% in the changes between them, which missed our mark. The first figure is 25% in RPBE, 25% in BEEF-vdW and 30% in r²SCAN+rVV10. Those on a lattice site were off by 0.70 eV (50%) and 0.75 eV (79%), against measurements that we had marked beforehand as weak.", "In random samples, the differences between a case's states and tops moved by a mean 0.01 eV (1% of their mean size) and at most 0.10 eV, in 174 cases, with two more k-points each way in rev-vdW-DF2. Lone atoms' formation energies then moved by a mean 0.01 eV (1% of their mean size) and at most 0.14 eV, in 171 cases. The Bader charges' grid wasn't tested.", "Our DFT code, a second code with its own datasets, differed on the energies between states and tops by a mean 0.02 eV (1% of their mean size) and at most 0.14 eV, in 122 cases, and in r²SCAN+rVV10 by a mean 0.02 eV (1% of their mean size) and at most 0.15 eV, in 122 cases. It didn't repeat the formation energies.", "On lattice sites, a larger slab moved those differences in rev-vdW-DF2 by a mean 0.11 eV (13% of their mean size) and at most 0.53 eV, in 18 cases, and the formation energies by a mean 0.09 eV (5% of their mean size) and at most 0.59 eV, in 20 cases.", "Between the atoms, a larger slab moved those differences in rev-vdW-DF2 by a mean 0.08 eV (4% of their mean size) and at most 0.37 eV, in 9 cases, and the formation energies by a mean 0.05 eV (4% of their mean size) and at most 0.20 eV, in 9 cases.", "With three times the starts, on the same potential, 1 of 119 states and 1 of 15 tops were new or over 0.05 eV lower."], "sites": [{"site_under_the_outermost_atoms_Å": 0.0, "the_guest_lies": "in the site", "formation_energy_eV": {"rev-vdW-DF2": -2.46, "RPBE": -2.3, "BEEF-vdW": -2.31, "r²SCAN+rVV10": -2.63, "range": "0.33 eV, 14% of their mean size", "signs": "agree"}, "energy_over_that_at_4.4_Å_eV": {"rev-vdW-DF2": 0.24, "RPBE": 0.3, "BEEF-vdW": 0.3, "r²SCAN+rVV10": 0.27, "range": "0.06 eV, 22% of their mean size", "signs": "agree"}, "in_rev-vdW-DF2": {"move_off_the_site_Å": 0.08, "height_over_the_clean_face's_outermost_atoms_Å": 0.08, "nearest_neighbours_Å": {"Ir": [2.71, 2.71, 2.71, 2.73, 2.73, 2.73, 2.73, 2.73, 2.73]}, "bader_charge_e": 1.43, "largest_move_of_a_film_atom_Å": 0.04, "it_and_its_neighbours_Å": "Ti 0.00 0.00 0.08; Ir -1.34 0.78 -2.15; Ir 1.35 0.78 -2.15; Ir 0.00 -1.55 -2.15; Ir 1.35 2.37 0.00; Ir -1.37 -2.35 0.00; Ir 2.73 -0.01 0.00; Ir 1.37 -2.35 0.00; Ir -2.73 -0.01 0.00; Ir -1.35 2.37 0.00"}}, {"site_under_the_outermost_atoms_Å": 2.2, "the_guest_lies": "in the site", "formation_energy_eV": {"rev-vdW-DF2": -3.34, "RPBE": -3.24, "BEEF-vdW": -3.26, "r²SCAN+rVV10": -3.63, "range": "0.39 eV, 12% of their mean size", "signs": "agree"}, "energy_over_that_at_4.4_Å_eV": {"rev-vdW-DF2": -0.64, "RPBE": -0.64, "BEEF-vdW": -0.65, "r²SCAN+rVV10": -0.72, "range": "0.08 eV, 12% of their mean size", "signs": "agree"}, "in_rev-vdW-DF2": {"move_off_the_site_Å": 0.07, "height_over_the_clean_face's_outermost_atoms_Å": -2.11, "nearest_neighbours_Å": {"Ir": [2.62, 2.62, 2.62, 2.69, 2.69, 2.69, 2.69, 2.69, 2.69, 2.78, 2.78, 2.78]}, "bader_charge_e": 1.47, "largest_move_of_a_film_atom_Å": 0.04, "it_and_its_neighbours_Å": "Ti 0.00 0.00 -2.11; Ir 0.00 1.55 0.01; Ir -1.34 -0.77 0.01; Ir 1.34 -0.77 0.01; Ir -1.35 2.33 -2.19; Ir -2.69 0.00 -2.19; Ir 1.35 2.33 -2.18; Ir -1.34 -2.33 -2.19; Ir 2.69 0.00 -2.19; Ir 1.34 -2.33 -2.19; Ir 1.36 0.78 -4.40; Ir -1.36 0.78 -4.40; Ir 0.00 -1.57 -4.40"}}, {"site_under_the_outermost_atoms_Å": 4.4, "the_guest_lies": "in the site", "formation_energy_eV": {"rev-vdW-DF2": -2.7, "RPBE": -2.6, "BEEF-vdW": -2.61, "r²SCAN+rVV10": -2.91, "range": "0.31 eV, 11% of their mean size", "signs": "agree"}, "in_rev-vdW-DF2": {"move_off_the_site_Å": 0.0, "height_over_the_clean_face's_outermost_atoms_Å": -4.4, "nearest_neighbours_Å": {"Ir": [2.69, 2.69, 2.69, 2.69, 2.69, 2.69, 2.72, 2.72, 2.72, 2.73, 2.73, 2.73]}, "bader_charge_e": 1.44, "largest_move_of_a_film_atom_Å": 0.04, "it_and_its_neighbours_Å": "Ti 0.00 0.00 -4.40; Ir 1.34 2.33 -4.39; Ir -1.35 -2.33 -4.39; Ir -1.34 2.33 -4.39; Ir 1.35 -2.33 -4.39; Ir 2.69 0.00 -4.39; Ir -2.69 0.00 -4.39; Ir 0.00 1.56 -2.17; Ir 1.35 -0.78 -2.17; Ir -1.35 -0.78 -2.17; Ir -1.36 0.78 -6.62; Ir 1.36 0.78 -6.62; Ir 0.00 -1.57 -6.62"}}], "run_times": ["rev-vdW-DF2 single points on a crystal at several volumes in VASP, 2 runs (1 to 2 atoms): 359 to 539 s each on 16 vCPUs (AMD EPYC).", "RPBE single points on a crystal at several volumes in VASP, 2 runs (1 to 2 atoms): 35 to 63 s each on 16 vCPUs (AMD EPYC).", "BEEF-vdW single points on a crystal at several volumes in VASP, 2 runs (1 to 2 atoms): 226 to 542 s each on 16 vCPUs (AMD EPYC, Intel Xeon).", "r²SCAN+rVV10 single points on a crystal at several volumes in VASP, 2 runs (1 to 2 atoms): 80 to 160 s each on 16 vCPUs (AMD EPYC).", "a search with the learned potential PET-MAD, 4 runs (54 atoms): 37 to 55 s each on 16 vCPUs (AMD EPYC, Intel Xeon).", "rev-vdW-DF2 relaxation of a slab in VASP, with the learned potential PET-MAD choosing the steps, 5 runs (54 atoms): 791 to 1,269 s each on 16 vCPUs (AMD EPYC).", "rev-vdW-DF2 single point on a slab in VASP, with Bader's charges by critic2, 4 runs (54 atoms): 440 to 782 s each on 16 vCPUs (AMD EPYC).", "RPBE, BEEF-vdW and r²SCAN+rVV10 single points on a slab in VASP, 4 runs (54 atoms): 1,737 to 2,702 s each on 16 vCPUs (AMD EPYC).", "rev-vdW-DF2 test for spin in VASP, 4 runs (54 atoms): 1,381 to 2,023 s each on 16 vCPUs (AMD EPYC)."]}